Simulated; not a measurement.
{"formula": "LiAu5", "space_group": "Cmmm", "property": "Bader charges", "method": {"name": "r²SCAN, with Bader's analysis of the density", "program": "our DFT code", "known_error": "In our tests on over 100 crystals, our DFT code's and VASP's mean charges of an element differed by 0.01 e in the median, and by about 0.3 e at most, in perchlorates, where our DFT code's match a calculation with all the electrons."}, "notes": ["Sites are numbered by element in the order of the structure's list, and are given only where an element's atoms differ by 0.05 e or more.", "A Bader charge is not an oxidation state: in a salt it's usually smaller, and in an alloy it also counts how the atoms share the space.", "Our own script averages the atoms' charges, and gives any maximum of the density on a bond between two like atoms of a non-metal or metalloid to those atoms.", "Electrons between the atoms, as in an electride, count as an atom's unless the density has a maximum there.", "The values leave out spin–orbit coupling."], "values": {"mean_charges_e": {"Li": 0.88, "Au": -0.18}, "charges_of_unlike_sites_e": {"Au1": -0.26, "Au2": -0.16, "Au3": -0.15}, "mean_basin_volumes_Å3": {"Li": 3.3, "Au": 19.4}}, "structure": {"cell": {"a": 3.955, "b": 12.475, "c": 4.075}, "sites": [["Li", "2a", 0, 0, 0], ["Au", "2c", 0.5, 0, 0.5], ["Au", "4i", 0, 0.3404, 0], ["Au", "4j", 0, 0.164, 0.5]], "relaxed_in": "r²SCAN", "starting_structure": "a calculated one from the Alexandria database"}, "ground_state": {"method": "r²SCAN", "program": "our DFT code", "energy_above_hull_meV_per_atom": 0, "magnetic_order": "none"}, "run_times": {"this_property": ["Our DFT code, r²SCAN single point with Bader charges (6 atoms, 864 k-points): 41 s on 4 vCPUs (Intel Xeon)."]}}